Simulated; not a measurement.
{"material": "amorphous Ge₆Se₅₆Te₃₈", "family": "infrared chalcogenide glasses", "design": {"base": "Se", "second": "Te", "second_percent": 38, "third": "Ge", "third_percent": 6, "fourth": null, "fourth_percent": 0}, "nominal_atomic_percent": {"Ge": 6.0, "Se": 56.0, "Te": 38.0}, "method": "One cell of this glass. A learned potential (a NEP) made a melt of about 100 atoms at 1400 K. The DFT code then cooled it on r²SCAN+rVV10's own forces, from 1200 to 300 K at 14 K/ps under 0.3 GPa, at Γ, with large-core PAW datasets, a cutoff of 300 eV, a smearing of 0.15 eV, steps of 10 fs and a loose convergence of the electrons. It then relaxed the atoms and the volume at 0 K, with its usual datasets. One cell's values scatter about the glass's. The load was chosen to bring six trial glasses near their measured densities when a learned potential cooled them. So fast a quench leaves more disorder than a real glass has, and the composition may really crystallise or unmix. The DFT code calculated the cells in r²SCAN+rVV10 at Γ, without spin. A cell counts as relaxed if no force is over 0.15 eV/Å. A learned potential proposes how the ions follow a strain or a field, and directions in which it slides are pinned. That can leave one cell's modulus a fifth too high. The moduli are Voigt's averages, an upper bound. Neighbours are counted within 0.4 Å of the sum of their covalent radii but not across four-membered rings, and their means are over the atoms. The mean bond length averages each kind of bond's median. The formation energy is from the elements' crystals, in the same build and at the same cutoff but on their own k-meshes, with no correction. The electrons' responses are plain r²SCAN's. ε∞ and the Born charges are by perturbation theory, on a shifted 2×2×2 mesh. The spectrum is the DFT code's, of independent electrons on a 2×2×2 mesh, with the empty bands raised by HSE06's shift. Tauc's line is fitted where α is 100,000 to 400,000 per cm. The index is at 1550 nm, from that spectrum alone. The index leaves out the defects' absorption, below the Tauc gap or under 0.25 eV in r²SCAN. From that cut up to the foot of the range of Tauc's fit, or to 0.2 eV above the cut if that is higher, ε₂ is capped by a curve of Tauc's form, (1 − cut/E)², which is scaled to meet the spectrum there, so that ε₂ falls to zero with no step. That shape is a choice. The cut, and the share of ε₂ that the cap keeps, are the whole glass's. A nearly gapless cell's index can be a fifth from the others'. In plain r²SCAN this cell's gap is 0.62 eV at Γ, but 0.33 eV on the spectrum's mesh, so a gap at Γ overstates its band gap.", "check_against_measurements": "None of these values has been checked against measurements.", "atoms_in_the_cell": {"Ge": 6, "Se": 56, "Te": 38}, "density_g_per_cm3": 4.798, "youngs_modulus_gpa": null, "mean_coordination": 2.12, "mean_bond_length_angstrom": 2.517, "formation_energy_ev_per_atom": 0.042, "static_dielectric_constant": 14.432, "refractive_index": 3.082, "tauc_gap_ev": 1.175, "bulk_modulus_gpa": null, "shear_modulus_gpa": null, "electronic_dielectric_constant": 10.621, "hse06_gap_between_levels_at_gamma_ev": 0.907, "failures": [], "structure_relaxed_by_dft": {"cubic_cell_side_angstrom": 14.977, "positions_angstrom": {"Ge": [[4.941, 4.295, 13.904], [12.505, 9.09, 10.443], [11.051, 11.612, 0.272], [7.044, 6.145, 1.137], [1.454, 2.809, 5.82], [14.924, 10.622, 7.067]], "Se": [[8.053, 0.401, 1.816], [9.72, 11.246, 11.839], [13.122, 10.435, 0.374], [8.716, 4.221, 10.683], [9.725, 4.011, 12.767], [2.968, 2.193, 7.56], [2.616, 9.356, 3.679], [2.096, 11.754, 14.244], [6.199, 3.911, 0.907], [4.423, 13.741, 10.36], [5.941, 2.852, 12.251], [10.378, 1.682, 12.863], [11.655, 2.619, 8.781], [7.503, 8.61, 11.004], [1.27, 1.166, 4.114], [0.339, 12.855, 6.057], [10.627, 8.012, 13.528], [5.43, 7.576, 2.162], [1.516, 0.576, 8.565], [4.086, 10.482, 14.424], [12.476, 10.489, 6.723], [10.071, 3.276, 5.296], [13.393, 8.002, 8.484], [2.686, 9.15, 9.03], [0.858, 10.566, 2.658], [9.147, 11.317, 4.443], [6.795, 1.05, 5.625], [14.193, 14.26, 12.641], [10.982, 12.785, 13.138], [6.202, 14.805, 9.3], [1.376, 6.76, 12.759], [3.078, 10.607, 5.589], [9.146, 10.156, 0.504], [11.475, 7.217, 11.459], [10.847, 13.371, 1.877], [14.908, 6.564, 9.62], [13.429, 4.175, 11.677], [1.978, 5.026, 5.077], [12.36, 3.932, 0.714], [13.517, 14.124, 6.913], [2.038, 6.939, 8.65], [3.529, 9.542, 11.226], [4.22, 4.529, 4.312], [5.649, 12.1, 0.139], [10.927, 1.705, 3.662], [1.862, 12.391, 1.51], [9.111, 5.733, 2.241], [5.669, 11.414, 7.504], [4.493, 3.218, 10.412], [7.402, 6.987, 13.917], [2.634, 3.801, 14.187], [8.63, 0.683, 11.615], [14.237, 10.048, 11.714], [9.76, 7.628, 5.693], [5.665, 6.381, 8.188], [14.211, 2.813, 6.664]], "Te": [[14.185, 2.823, 2.07], [14.279, 7.495, 3.244], [7.841, 7.606, 8.69], [12.659, 5.421, 3.958], [13.597, 5.264, 6.551], [1.368, 8.251, 14.808], [7.66, 12.841, 8.364], [6.814, 0.721, 14.677], [3.259, 14.491, 4.698], [2.723, 2.492, 1.43], [10.061, 14.392, 9.907], [13.874, 13.88, 10.153], [11.646, 12.753, 5.839], [14.414, 5.213, 13.717], [14.28, 0.346, 0.841], [10.893, 10.903, 9.542], [3.763, 0.144, 0.658], [5.842, 10.538, 10.744], [10.458, 4.835, 8.879], [5.51, 6.702, 4.548], [5.443, 0.605, 3.354], [10.228, 2.244, 1.336], [7.735, 11.345, 2.268], [1.08, 1.096, 12.752], [9.93, 1.067, 7.692], [0.388, 11.542, 9.922], [8.173, 9.638, 6.163], [12.355, 7.998, 0.396], [7.538, 3.406, 5.063], [13.203, 13.679, 2.774], [2.851, 13.376, 8.325], [0.35, 2.697, 10.706], [1.548, 6.475, 1.956], [5.134, 12.092, 5.034], [4.95, 6.766, 13.202], [7.001, 13.325, 13.239], [6.01, 3.871, 8.469], [9.7, 8.023, 3.169]]}}, "notes_on_the_results": {"why_null": "Values of youngs_modulus_gpa, bulk_modulus_gpa and shear_modulus_gpa that aren't known to be sound are left out."}, "run_times": ["melt and quench on a learned NEP in LAMMPS, and an anneal on PET-MAD-S 1.6, of which only 4 hot melts are used here, 6 runs (100 atoms): 713 to 982 s each on 4 vCPUs (AMD EPYC, Intel Xeon).", "r²SCAN+rVV10 dynamics in the DFT code, for one of a quench's four stages, 16 runs (100 atoms): 165 to 288 s each on one H100.", "r²SCAN+rVV10 relaxation, 4 runs (100 atoms): 162 to 971 s each on 8 vCPUs (AMD EPYC, Intel Xeon).", "r²SCAN optical spectrum and HSE06 levels in the DFT code, 4 runs (100 atoms): 129 to 469 s each on 16 vCPUs (AMD EPYC, Intel Xeon).", "r²SCAN+rVV10 elastic constants in the DFT code, with the ions' moves proposed by the learned potential PET-MAD-S 1.6, 4 runs (100 atoms): 242 to 366 s each on 16 vCPUs (AMD EPYC).", "r²SCAN response to a field in the DFT code, 4 runs (100 atoms): 22 to 37 s each on one H100.", "r²SCAN+rVV10 force constants in the DFT code, along moves proposed by the learned potential PET-MAD-S 1.6, 4 runs (100 atoms): 156 to 201 s each on 16 vCPUs (AMD EPYC, Intel Xeon)."]}